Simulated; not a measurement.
{"step": "Si–Si + H₂ → Si–H + H–Si", "site": "a vacancy of O", "place": "3.0 Å into the amorphous SiO₂ from interface 1, the Ga face, (0001), of GaN under SiO₂", "stack": "SiO₂ on the polar faces of GaN", "series": ["the reactions of one O vacancy (at O263, a vacancy of O) in a stack of SiO₂ on the polar faces of GaN, by the reagent", "the step Si–Si + H₂ → Si–H + H–Si, at the O vacancy of amorphous SiO₂ in a stack of SiO₂ on the polar faces of GaN, by its depth at interface 1, the Ga face, (0001), of GaN under SiO₂"], "model": "The clean cell has 266 atoms and is 11.5 × 11.5 Å in the plane. It repeats 12 Å of GaN and 13 Å of amorphous SiO₂, with no vacuum. In the plane the GaN has r²SCAN's lattice constant (a = 3.184 Å). The film is one small, fully bonded network of about 2.3 g/cm³, which stands in for the glass. Interface 1 has 12 Ga–O bonds to the film. Interface 2 has seven N–Si and four N–Ga bonds to the film, with four Ga atoms in the film beside it. Both faces' bonding was chosen by counting electrons, to fill every bond and to offset the crystal's polarisation. The cell has one threefold Ga atom and three threefold O atoms. The cell is one of 48 networks that were annealed by switching bonds under a model of springs, with six H atoms on chosen sorts of site. The learned potential PET-MAD relaxed the lowest, and r²SCAN chose among eight for a low energy, a clean gap, a small field in the channel and a usual density. The cell was aged until 47 anneals and pushes with PET-MAD proposed nothing that r²SCAN put 0.01 eV lower. r²SCAN then relaxed its atoms and its period. A real interface has many local structures, and this is only one.", "method": "Plane-wave PAW DFT in our DFT code, with waves that fade out about a cutoff of 510 eV and end at 561, the one k-point (¼, ¼, ¼) and 0.01 eV of Gaussian smearing. A model of springs sketched routes for this step, with its possible partners and the sides from which they meet. A learned potential followed those, and proposed 4 routes. The meta-GGA r²SCAN took a single point at each one's top, and relaxed the ends of each, with all atoms free in a fixed lattice. It ran a climbing-image nudged elastic band of five inner images on 2 of them, and the one with about the lowest top is given, with a preference for the named bonds and for low ends. The screened hybrid HSE06 then relaxed that route's ends and band again. The values in the double range-separated hybrid HISS are single points on HSE06's structures. The values in r²SCAN+rVV10 and the GGA RPBE are single points on r²SCAN's structures. The periodic images of each stage's fitted dipole are removed by this study's own model of layered dielectrics. Every functional's start, top and end were solved with a search for lower electronic states. This is one step at one site of one model, and another mechanism can be lower. The energies have no vibrations, tunnelling or temperature.", "known_errors": "Against 10 measured activation energies of H₂'s reaction with dangling bonds and of the H's loss, with zero-point terms, HSE06 was 0.35 eV off on average (16% of their size). That missed our marks, but beat predicting no change between like cases. The others' mean misses were: HISS 0.36 eV (17%), r²SCAN 0.39 eV (18%). At the Si and Ge of a channel, its barriers counted from H₂ in the gas were on average 0.33 eV too low (21%), and its energies to free an H atom 0.48 eV too high (18%). Some of the measured barriers count from H₂ dissolved in the oxide, which could move that first error by 0.1 eV (6%) either way. Those are all in Si, SiGe, SiC or SiO₂, and no other material's, passivant's or step's energy was checked. In 162 cases drawn at random, a wider search from another seed found a top over 0.1 eV lower in r²SCAN for 11, by up to 1.05 eV (65% of its barrier). In 124 cases, VASP's r²SCAN barrier on the same structures differed by 0.01 eV on average (0.9%). A site alone was relaxed once from the clean stack's structure, with no search for lower forms. ", "notes": ["In HSE06 and r²SCAN an atom over 5 Å away moves by over 0.4 Å between the ends, so the energies may include a change in the stack itself."], "conventions": "The reaction energy is the end's less the start's. Each is this route's own local minimum, with the reactants or the products side by side, and their lowest form can lie well under it. Atoms keep their numbers in the clean stack, but for added ones and the site's own H, which follow those, and z runs across the layers. Each near atom is given in one periodic image, so a bond may cross the cell's edge. An IAO charge is an atom's charge in our DFT code's intrinsic atomic orbitals.", "bonds_in_HSE06": {"broken": ["Ga150–O153", "Si178–Si181", "H267–H268"], "formed": ["Ga136–O153", "Ga150–O243", "Si178–H267", "Si181–H268"]}, "barrier_eV": {"HSE06": 2.64, "HISS": 2.87, "r²SCAN": 2.54, "r²SCAN+rVV10": 2.52, "RPBE": 2.53}, "reverse_barrier_eV": {"HSE06": 2.73, "HISS": 3.08, "r²SCAN": 2.62, "r²SCAN+rVV10": 2.6, "RPBE": 2.41}, "reaction_energy_eV": {"HSE06": -0.09, "HISS": -0.21, "r²SCAN": -0.08, "r²SCAN+rVV10": -0.08, "RPBE": 0.12}, "eV over the neutral site alone and H₂ in the gas": {"start": {"HSE06": 0.11, "HISS": 0.07, "r²SCAN": 0.04, "r²SCAN+rVV10": -0.06, "RPBE": 0.33}, "top": {"HSE06": 2.75, "HISS": 2.94, "r²SCAN": 2.58, "r²SCAN+rVV10": 2.46, "RPBE": 2.87}, "end": {"HSE06": 0.02, "HISS": -0.14, "r²SCAN": -0.04, "r²SCAN+rVV10": -0.14, "RPBE": 0.45}}, "agreement_of_the_functionals": {"spread_of_the_barrier": "0.35 eV, or 13% of HSE06's barrier", "all_give_the_reaction_energy_one_sign": false}, "paths": {"HSE06": {"distance_along_it_angstrom": [0.0, 0.95, 3.31, 5.74, 7.5, 9.65, 11.59], "uncorrected_energy_eV": [0.0, 0.01, 0.08, 2.64, 0.82, 0.05, -0.09], "lengths_angstrom": {"Ga136–O153": [2.93, 2.92, 2.27, 2.15, 2.05, 1.83, 1.82], "Ga150–O153": [1.85, 1.85, 1.97, 2.01, 2.08, 2.86, 3.08], "Ga150–O243": [3.5, 3.5, 3.27, 3.23, 3.12, 2.27, 2.17], "Si178–Si181": [2.37, 2.37, 2.38, 2.69, 3.2, 3.67, 3.89], "Si178–H267": [3.27, 3.2, 2.94, 1.71, 1.48, 1.46, 1.48], "Si181–H268": [3.27, 3.37, 3.42, 1.78, 1.45, 1.45, 1.45], "H267–H268": [0.74, 0.74, 0.74, 1.18, 2.0, 2.06, 2.0]}}, "r²SCAN": {"distance_along_it_angstrom": [0.0, 0.59, 2.51, 4.78, 6.81, 8.71, 10.8], "uncorrected_energy_eV": [0.0, 0.0, 0.05, 2.54, 0.63, 0.11, -0.08], "lengths_angstrom": {"Ga136–O153": [2.87, 2.84, 2.22, 2.15, 2.02, 1.83, 1.82], "Ga150–O153": [1.86, 1.86, 2.0, 2.02, 2.12, 2.89, 3.09], "Ga150–O243": [3.48, 3.47, 3.25, 3.23, 3.08, 2.33, 2.18], "Si178–Si181": [2.37, 2.37, 2.38, 2.69, 3.27, 3.67, 3.91], "Si178–H267": [3.28, 3.15, 2.94, 1.72, 1.47, 1.47, 1.48], "Si181–H268": [3.25, 3.2, 3.29, 1.78, 1.45, 1.45, 1.45], "H267–H268": [0.74, 0.74, 0.74, 1.19, 2.01, 2.08, 2.03]}}}, "hydrogen's_vibrations_in_r²SCAN": {"moving_atoms_with_all_others_held": ["H267", "H268"], "harmonic_modes_per_cm": {"start": [90, 174, 233, 326, 428, 4422], "top": ["1118i", 817, 932, 1113, 1400, 2098], "end": [771, 809, 890, 983, 2160, 2369], "H₂ in the gas": [4437]}, "zero_point_energy_to_add_eV": {"barrier": {"H": 0.043, "D": 0.03}, "top_over_H₂_in_the_gas": {"H": 0.12, "D": 0.08}, "reverse_barrier": {"H": -0.101, "D": -0.071}, "reaction_energy": {"H": 0.143, "D": 0.101}}}, "rates": {"about": "Estimates as (kT/h) exp(−barrier/kT), with any zero-point term above, and with no entropy or tunnelling. They are for atoms that already lie as at that end, so the supply of a reactant isn't in them. A barrier under 0.15 eV has none, nor has a path with no top between its ends, or an end that is held or that lies over a dip. The isotope ratio is from the harmonic partition functions of the modes above. An error of 0.1 eV is a factor of 18 at 125 °C, and of 6 at 400 °C.", "forward at 125 °C": {"log10_per_second": {"HSE06": -21.0, "HISS": -24.0, "r²SCAN": -19.8, "r²SCAN+rVV10": -19.5, "RPBE": -19.7}, "spread_in_decades": 4.5, "rate_over_that_with_D_for_every_moving_H": 1.8}, "forward at 400 °C": {"log10_per_second": {"HSE06": -6.9, "HISS": -8.7, "r²SCAN": -6.2, "r²SCAN+rVV10": -6.0, "RPBE": -6.1}, "spread_in_decades": 2.7, "rate_over_that_with_D_for_every_moving_H": 1.9}, "reverse at 125 °C": {"log10_per_second": {"HSE06": -20.4, "HISS": -24.8, "r²SCAN": -19.0, "r²SCAN+rVV10": -18.7, "RPBE": -16.3}, "spread_in_decades": 8.5, "rate_over_that_with_D_for_every_moving_H": 2.6}, "reverse at 400 °C": {"log10_per_second": {"HSE06": -6.5, "HISS": -9.2, "r²SCAN": -5.7, "r²SCAN+rVV10": -5.6, "RPBE": -4.1}, "spread_in_decades": 5.1, "rate_over_that_with_D_for_every_moving_H": 1.9}}, "electrons_in_HSE06": {"gap of GaN, eV": 3.21, "start": {"iao_charges": {"H267": 0.0, "H268": 0.01, "Si181": 1.39, "Si178": 1.38}, "localised orbitals over the valence edge of GaN": [{"eV": 0.15, "spin": "both", "filling": 1.0, "largest_shares": {"Si181": 0.22, "Si178": 0.21, "O219": 0.09, "O265": 0.08}}]}, "top": {"iao_charges": {"H267": -0.22, "H268": 0.02, "Si181": 1.49, "Si178": 1.46}, "localised orbitals over the valence edge of GaN": [{"eV": 1.13, "spin": "both", "filling": 1.0, "largest_shares": {"H267": 0.36, "H268": 0.14, "Si181": 0.13, "Si178": 0.07}}]}, "end": {"iao_charges": {"H267": -0.22, "H268": -0.2, "Si181": 1.59, "Si178": 1.58}, "localised orbitals over the valence edge of GaN": [{"eV": -0.68, "spin": "both", "filling": 1.0, "largest_shares": {"H268": 0.14, "H267": 0.12, "O154": 0.1, "O265": 0.07}}]}}, "ends_in_HSE06": {"start": [{"atom": "H267", "bonds_angstrom": {"H268": 0.743}}, {"atom": "H268", "bonds_angstrom": {"H267": 0.743}}, {"atom": "Si181", "bonds_angstrom": {"O264": 1.622, "O265": 1.635, "O245": 1.641, "Si178": 2.372}, "bond_angles_degrees": [101.2, 107.7, 108.1, 109.0, 110.2, 119.9]}, {"atom": "Si178", "bonds_angstrom": {"O223": 1.629, "O219": 1.631, "O154": 1.639, "Si181": 2.372}, "bond_angles_degrees": [102.4, 106.6, 108.7, 110.3, 112.5, 115.5]}], "end": [{"atom": "H267", "bonds_angstrom": {"Si178": 1.478}}, {"atom": "H268", "bonds_angstrom": {"Si181": 1.451}}, {"atom": "Si181", "bonds_angstrom": {"H268": 1.451, "O264": 1.621, "O245": 1.625, "O265": 1.655}, "bond_angles_degrees": [103.5, 106.3, 106.7, 111.5, 112.9, 116.1]}, {"atom": "Si178", "bonds_angstrom": {"H267": 1.478, "O223": 1.606, "O154": 1.613, "O219": 1.63}, "bond_angles_degrees": [103.7, 106.5, 108.0, 109.5, 112.9, 116.2]}]}, "near_atoms_in_HSE06_angstrom": {"start": {"H268": [-1.52, 1.23, 1.33], "H267": [-1.94, 1.26, 0.71], "Si178": [-0.5, -1.51, -0.24], "Si181": [1.31, -0.28, 0.68], "O245": [1.47, 1.31, 0.32], "O154": [-1.03, -1.0, -1.7], "O223": [-1.7, -1.59, 0.86], "O264": [1.0, -0.41, 2.27], "O219": [0.12, -3.02, -0.36], "Si191": [1.27, 2.67, -0.5], "O265": [2.72, -1.05, 0.38], "O266": [-0.13, 3.31, -0.03], "O151": [1.27, 2.38, -2.12], "O261": [2.88, 0.03, -1.89], "Si203": [-2.66, -1.6, 2.14], "O224": [-2.25, -0.4, 3.19], "Ga137": [0.21, 1.43, -3.57], "Ga144": [1.0, -1.72, -3.76], "Si190": [1.28, 0.11, 3.77], "Si204": [3.77, -0.82, -0.84], "Ga142": [-1.96, -1.03, -3.32], "O234": [0.41, 1.46, 4.02], "Si197": [0.8, -4.47, -0.16], "O153": [-4.37, 0.31, -1.91], "Si198": [-1.15, 4.39, 0.6], "H155": [-1.49, -4.03, -2.0], "O226": [-2.66, 3.86, 0.35], "O228": [-4.53, 1.97, 0.15], "O250": [1.66, -4.43, 1.26], "O231": [2.82, 0.56, 3.85], "O241": [4.27, -2.18, -1.58], "O227": [-0.99, 4.43, 2.19], "Ga136": [-3.02, 2.05, -3.83], "O243": [5.04, 0.08, -0.33], "Si189": [-4.22, 3.49, 0.62], "O211": [4.92, -0.27, 2.41], "Ga150": [-5.06, -0.24, -3.53]}, "top, those over 0.1 Å from the start": {"H268": [0.0, 0.0, 0.0], "H267": [-1.11, 0.15, -0.37], "Si178": [-0.48, -1.44, -0.34], "Si181": [1.61, -0.13, 0.75], "O245": [1.67, 1.47, 0.43], "O154": [-0.55, -1.28, -2.02], "O223": [-1.6, -1.75, 0.81], "O264": [1.18, -0.39, 2.29], "O219": [0.37, -2.84, -0.26], "Si191": [1.37, 2.78, -0.47], "O265": [3.01, -0.87, 0.44], "O266": [-0.04, 3.4, 0.02], "O261": [3.03, 0.18, -1.83], "Si203": [-2.54, -1.63, 2.11], "O224": [-2.07, -0.41, 3.1], "Ga144": [0.81, -1.74, -3.53], "Si190": [1.43, 0.11, 3.81], "Si204": [3.96, -0.73, -0.89], "Ga142": [-1.96, -1.08, -3.49], "O234": [0.56, 1.45, 4.05], "Si197": [0.9, -4.37, -0.12], "O153": [-4.08, 0.67, -2.11], "Si198": [-1.06, 4.5, 0.62], "O226": [-2.57, 3.97, 0.36], "O228": [-4.39, 2.05, 0.15], "O250": [1.78, -4.38, 1.28], "O231": [2.97, 0.56, 3.87], "O227": [-0.91, 4.53, 2.2], "Ga136": [-3.17, 1.92, -3.6], "O243": [5.37, 0.05, -0.55], "Si189": [-4.12, 3.58, 0.63], "O211": [5.09, -0.19, 2.4]}, "end, those over 0.1 Å from the start": {"H268": [1.55, -1.05, -0.05], "H267": [-0.25, -0.52, -0.75], "Si178": [-1.06, -1.73, -0.49], "Si181": [2.24, -0.06, 0.75], "O245": [1.8, 1.46, 0.38], "O154": [-2.14, -1.73, -1.69], "O223": [-1.73, -1.61, 0.96], "O264": [1.79, -0.32, 2.28], "O219": [-0.05, -3.01, -0.43], "Si191": [1.39, 2.76, -0.47], "O265": [3.83, -0.33, 0.4], "O266": [-0.06, 3.28, 0.05], "O261": [3.22, 0.32, -1.91], "Ga144": [0.96, -1.79, -3.86], "Si190": [1.54, 0.16, 3.82], "Si204": [4.31, -0.55, -1.13], "Ga142": [-2.13, -1.1, -3.4], "O234": [0.52, 1.42, 3.91], "O153": [-3.43, 1.52, -1.85], "H155": [-1.42, -4.35, -2.01], "O226": [-2.62, 3.85, 0.46], "O228": [-4.67, 2.13, 0.34], "O250": [1.62, -4.3, 1.21], "O231": [2.98, 0.73, 4.27], "O241": [4.41, -2.06, -1.7], "O227": [-0.94, 4.53, 2.2], "Ga136": [-3.08, 2.01, -3.57], "O243": [5.86, 0.1, -1.47], "Si189": [-4.2, 3.64, 0.77], "O211": [4.98, -0.15, 2.67], "Ga150": [-5.24, -0.27, -3.58]}}, "other_routes_in_r²SCAN": ["Its top lies 1.84 eV under the given one's, and in it Si178–H268 also forms and Si178–H267 doesn't change as named."], "run_times": ["r²SCAN relaxation in our DFT code (266 atoms): 59 s on 16 vCPUs (AMD EPYC).", "r²SCAN single point with a search for lower states in our DFT code, 5 runs (265 to 267 atoms): 164 to 528 s each on 16 vCPUs (AMD EPYC, Intel Xeon).", "sketches of the reaction's routes from a model of springs: 8 s on 2 vCPUs (AMD EPYC).", "searches for saddles and their ends with a learned potential, and not DFT (267 atoms): 149 s on one shared H100.", "r²SCAN single point in our DFT code, 4 runs (267 atoms): 73 to 192 s each on 16 vCPUs (Intel Xeon, Intel Xeon 6975P-C).", "r²SCAN relaxation of a reaction's end in our DFT code, 9 runs (265 to 267 atoms): 103 to 757 s each on 16 vCPUs (AMD EPYC, AMD EPYC 9755, Intel Xeon, Intel Xeon 6975P-C).", "r²SCAN elastic band in our DFT code, 2 runs (267 atoms): 1,715 to 1,751 s each on 16 vCPUs (AMD EPYC, AMD EPYC 9755).", "HSE06 relaxation in our DFT code (266 atoms): 371 s on 16 vCPUs (AMD EPYC).", "HSE06 single point with a search for lower states in our DFT code (266 atoms): 41 s on one H200.", "HSE06 relaxation of a reaction's end in our DFT code, 2 runs (267 atoms): 463 to 1,620 s each on 16 vCPUs (Intel Xeon).", "HSE06 elastic band in our DFT code (267 atoms): 166 s on one H100.", "HSE06 single point with a search for lower states in our DFT code, 4 runs (265 to 267 atoms): 39 to 41 s each on one H100.", "HSE06 relaxation of a reaction's end in our DFT code (265 atoms): 17 s on one H100.", "HISS single point with a search for lower states in our DFT code, 4 runs (265 to 267 atoms): 55 to 57 s each on one H100.", "HISS single point with a search for lower states in our DFT code (266 atoms): 93 s on one H200.", "RPBE single point with a search for lower states in our DFT code, 5 runs (265 to 267 atoms): 133 to 366 s each on 16 vCPUs (AMD EPYC, Intel Xeon).", "r²SCAN+rVV10 single point with a search for lower states in our DFT code, 5 runs (265 to 267 atoms): 204 to 303 s each on 16 vCPUs (AMD EPYC, Intel Xeon, Intel Xeon 6975P-C).", "r²SCAN displacements of hydrogen in our DFT code, 3 runs (267 atoms): 676 to 922 s each on 16 vCPUs (AMD EPYC 9755, Intel Xeon)."]}